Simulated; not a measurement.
{"formula": "Mn2CuZn6", "space_group": "P6/mmm", "property": "magnetic ground state among collinear orders", "method": {"name": "r²SCAN", "program": "dft", "known_error": "On metals of V to Ni other than oxides and halides in our tests, it told rightly whether a magnet has a net moment or is an antiferromagnet in 82 of 96, made strong magnets' net moments 14% too large on average, and gave moments to 13 of 22 that have no magnetic order. Its competing phases and elements may have used any of our builds. Put on one zero, their energies agreed within 0.13 meV per atom in nine of ten, but about one magnetic run in fifty ended in another state."}, "notes": ["The moments are spins alone, and a site's is that within a sphere whose radius is about 0.4 of its atom's shortest bond.", "Plain r²SCAN's moments in the antiferromagnetic metals that we tested were about right where the measured ones are large, but 1 to 2 μB too high where those are about 2 μB or less. Plain r²SCAN also gives moments, small or large, to many metals that have no magnetic order."], "caution": "Some of these results are doubtful; see the notes after them.", "values": {"magnetic_order": "antiferromagnetic", "kind_of_order_is_decided_in_this_method": true, "net_moment_μB_per_formula_unit": 0.0, "site_moments_μB": {"Mn": [3.8, -3.8], "Zn": [0.03, -0.03, 0.0]}, "list_of_orders": [{"order": "the ground state's order (spins opposed in none of the Mn–Mn pairs at 2.67 Å and 2/3 at 4.23 Å)", "energy_meV_per_magnetic_atom": -15.2}, {"order": "parallel spins", "energy_meV_per_magnetic_atom": 0}, {"order": "spins opposed in none of the Mn–Mn pairs at 2.67 Å and 1/3 at 4.23 Å", "energy_meV_per_magnetic_atom": 3.6}, {"order": "spins opposed in none of the Mn–Mn pairs at 2.67 Å and all at 4.23 Å", "energy_meV_per_magnetic_atom": 7.3}, {"order": "spins opposed in all of the Mn–Mn pairs at 2.67 Å and none at 4.23 Å", "energy_meV_per_magnetic_atom": 117}]}, "structure": {"cell": {"a": 7.309, "c": 2.699}, "sites": [["Mn", "2c", "1/3", "2/3", 0], ["Cu", "1a", 0, 0, 0], ["Zn", "6k", 0.3313, 0, 0.5]], "relaxed_in": "r²SCAN", "starting_structure": "a calculated one from the Alexandria database"}, "ground_state": {"method": "r²SCAN", "program": "dft", "energy_above_hull_meV_per_atom": 41}, "notes_on_the_results": {"notes": ["By their coarse meshes of k-points, the list's energies can be several meV off.", "Spins are parallel out to 2.70 Å, and opposed in 2/3 of the Mn–Mn pairs at 4.22 Å and in 2/3 at 5.01 Å. The spins form alternating (110) layers, 3.7 Å apart.", "This is the lowest state found from nine collinear starts. The list's distances and energies, per Mn, are from rougher runs with fewer k-points, on the structure relaxed from parallel spins. With the two compared states relaxed and with the full k-points, this state lies 11.1 meV per Mn below parallel spins. The list leaves out further states, from +21 up.", "In its magnetic order, a distortion strains the crystal by up to 0.2%, which is averaged out in the structure that is given."]}}